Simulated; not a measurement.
{"formula": "Ta6W5Fe", "space_group": "Immm", "property": "magnetic ground state among collinear orders", "method": {"name": "r²SCAN", "program": "dft", "known_error": "On metals of V to Ni other than oxides and halides in our tests, it told rightly whether a magnet has a net moment or is an antiferromagnet in 82 of 96, made strong magnets' net moments 14% too large on average, and gave moments to 13 of 22 that have no magnetic order. Its competing phases and elements may have used any of our builds. Put on one zero, their energies agreed within 0.13 meV per atom in nine of ten, but about one magnetic run in fifty ended in another state."}, "notes": ["The moments are spins alone, and a site's is that within a sphere whose radius is about 0.4 of its atom's shortest bond.", "A label such as Ta2 counts that element's sites, in the structure's order.", "The values with spin–orbit coupling rest on a further run, with no atom moved and the spins started along c. All the others leave it out.", "r²SCAN puts the magnetic metals Cr, Fe and Co too low in energy beside many of their compounds, so one that has been made can seem unstable, most of all where that element is among its competing phases.", "Plain r²SCAN's moments in the antiferromagnetic metals that we tested were about right where the measured ones are large, but 1 to 2 μB too high where those are about 2 μB or less. Plain r²SCAN also gives moments, small or large, to many metals that have no magnetic order."], "caution": "Some of these results are doubtful; see the notes after them.", "structure": {"cell": {"a": 4.533, "b": 6.407, "c": 13.587}, "sites": [["Ta", "4g", 0, 0.253, 0], ["Ta", "8l", 0, 0.2484, 0.3349], ["W", "2b", 0, 0.5, 0.5], ["W", "4i", 0, 0, 0.1662], ["W", "4j", 0.5, 0, 0.3339], ["Fe", "2c", 0.5, 0.5, 0]], "relaxed_in": "r²SCAN", "starting_structure": "a calculated one from the Alexandria database"}, "values": {"magnetic_order": "antiferromagnetic", "kind_of_order_is_decided_in_this_method": true, "net_moment_μB_per_formula_unit": 0.0, "site_moments_μB": {"Ta2": [0.05, -0.05], "W1": [0.06, -0.06], "Fe": [1.66, -1.66]}, "with_spin_orbit": {"sizes_of_spin_moments_μB": {"Fe": 1.68}}, "without_it_on_the_same_k_points": {"sizes_of_spin_moments_μB": {"Fe": 1.65}}, "list_of_orders": [{"order": "the ground state's order (spins opposed in all of the Fe–Fe pairs at 4.54 Å, none at 6.41 Å and half at 7.84 Å)", "energy_meV_per_magnetic_atom": -11.6}, {"order": "spins opposed in none of the Fe–Fe pairs at 4.54 Å, none at 6.41 Å and all at 7.84 Å", "energy_meV_per_magnetic_atom": -6.4}, {"order": "parallel spins", "energy_meV_per_magnetic_atom": 0}, {"order": "spins opposed in all of the Fe–Fe pairs at 4.54 Å, all at 6.41 Å and half at 7.84 Å", "energy_meV_per_magnetic_atom": 16.6}]}, "ground_state": {"method": "r²SCAN", "program": "dft", "energy_above_hull_meV_per_atom": 39}, "notes_on_the_results": {"notes": ["By their coarse meshes of k-points, the list's energies can be several meV off.", "Spins are opposed in all of the Fe–Fe pairs at 4.53 Å and in none at 6.41 Å. The spins form alternating (101) layers, 4.3 Å apart.", "This is the lowest state found from ten collinear starts. The list's distances and energies, per Fe, are from rougher runs with fewer k-points, on the structure relaxed from parallel spins. With the two compared states relaxed and with the full k-points, this state lies 17.2 meV per Fe below parallel spins. The list leaves out further states, from +21 up."]}}